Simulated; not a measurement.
{"formula": "RbHgTaBr6", "space_group": "P-31c", "property": "Bader charges", "method": {"name": "r²SCAN+rVV10, with Bader's analysis of the density", "program": "our DFT code", "known_error": "In our tests on over 100 crystals, our DFT code's and VASP's mean charges of an element differed by 0.01 e in the median, and by about 0.3 e at most, in perchlorates, where our DFT code's match a calculation with all the electrons."}, "notes": ["A Bader charge is not an oxidation state: in a salt it's usually smaller, and in an alloy it also counts how the atoms share the space.", "Our own script averages the atoms' charges, and gives any maximum of the density on a bond between two like atoms of a non-metal or metalloid to those atoms.", "The values leave out spin–orbit coupling."], "caution": "The crystal's structure or ground state is in some doubt; see the notes after the results.", "structure": {"cell": {"a": 8.357, "c": 11.078}, "sites": [["Rb", "2c", "1/3", "2/3", 0.25], ["Hg", "2b", 0, 0, 0], ["Ta", "2d", "2/3", "1/3", 0.25], ["Br", "12i", 0.0873, 0.4198, 0.6186]], "relaxed_in": "r²SCAN+rVV10", "starting_structure": "a calculated one from the Alexandria database"}, "values": {"mean_charges_e": {"Rb": 0.89, "Hg": 0.06, "Ta": 2.31, "Br": -0.54}, "mean_basin_volumes_Å3": {"Rb": 31.9, "Hg": 41.8, "Ta": 12.2, "Br": 38.2}}, "ground_state": {"method": "r²SCAN+rVV10", "program": "our DFT code", "energy_above_hull_meV_per_atom": 107, "magnetic_order": "none"}, "notes_on_the_results": {"notes": ["The basins leave out 6% of the cell, where the density is under 0.001 electrons per bohr³.", "The remaining notes are on the crystal's structure and ground state.", "At its size, the gap in r²SCAN+rVV10 is typically 20 to 40% too narrow, by our tests, and can be under half the real one."]}, "run_times": {"this_property": ["Our DFT code, r²SCAN+rVV10 single point with Bader charges (18 atoms, 81 k-points): 17 s on 16 vCPUs (Intel Xeon)."]}}